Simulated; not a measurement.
{"formula": "V2IrPd", "space_group": "P4/mmm", "property": "altermagnetism and spin splitting", "method": {"name": "r²SCAN", "program": "The DFT code and BoltzTraP2 26.3.1", "known_error": "Its classing of a given order agreed with a second analysis for all 137 antiferromagnets in our tests, and r²SCAN overstated the largest splitting by 40% in the one metal that we set against photoemission (Yang et al., arXiv:2405.12575)."}, "notes": ["In the calculated order, spins are opposed in all of the V–V pairs at 2.71 Å and in none at 3.75 Å. The real crystal's pattern can be another."], "caution": "The crystal's structure or ground state is in some doubt; see the notes after the results.", "values": {"is_altermagnet": true, "largest_spin_moment_within_a_sphere_μB": 0.69, "wave_type": "d", "mean_splitting_in_the_top_1_eV_of_filled_states_eV": 0.093, "mean_splitting_in_the_bottom_1_eV_of_empty_states_eV": 0.11, "largest_splitting_in_those_filled_states_eV": 0.534, "largest_spin_polarisation_of_a_current_percent": 9, "is_clearly_below_other_sorts_of_order": null, "best_other_order_less_best_altermagnet_meV_per_magnetic_atom": 4.4}, "structure": {"cell": {"a": 3.839, "c": 3.747}, "sites": [["V", "2e", 0, 0.5, 0.5], ["Ir", "1a", 0, 0, 0], ["Pd", "1c", 0.5, 0.5, 0]], "relaxed_in": "r²SCAN", "starting_structure": "a calculated one from the Alexandria database"}, "ground_state": {"method": "r²SCAN", "program": "dft", "energy_above_hull_meV_per_atom": 109, "magnetic_order": "antiferromagnetic"}, "notes_on_the_results": {"notes": ["It is an altermagnet, of d-wave type. No translation or inversion takes one spin's atoms to the other's, but a fourfold rotation does. So the two spins' bands are split, with a sign that changes across two surfaces through Γ. Of the orders that were searched, the best that isn't an altermagnet lies 4.4 meV per V higher. That compares the best order of each sort on the structure and k-points of the search's rougher runs, and so leaves out what each gains by relaxing. An order that alternates from cell to cell is no altermagnet. For each of the 5 distinct ways to double the cell, the one that is most like this order was also run, with no atom moved from this order's own relaxed structure. The lowest of those, which alternates across the (001) planes, lies 4.7 meV per V higher. The energy that is given for the best other order counts the lowest of the doubled cells too.", "The splittings leave out spin–orbit coupling, and are between each band and the same band of the other spin at its k-point. A mean splitting is over a mesh of 1,009 k-points that is skewed to keep off the planes where symmetry allows no splitting. The largest splitting found in the top 1 eV of the filled states is 0.53 eV, between −0.21 and +0.32 eV from the Fermi level, at X. Bands are paired in order of energy, which understates a splitting where they cross. By BoltzTraP2, at 300 K and with one relaxation time for both spins, a current is polarised by up to 9%, one way along [0 1 0] and the other way along [1 0 0].", "The remaining notes are on the crystal's structure and ground state.", "DFT often gives a metal weak moments that the real one lacks, so this one's may not be real."]}, "run_times": {"this_property": ["r²SCAN single point with band energies (4 atoms, 3,744 k-points, bands at 504 k-points, spin-polarised): 29 s on 16 vCPUs (Intel Xeon).", "BoltzTraP2, band interpolation and Boltzmann transport for one spin (4 atoms, 6 bands, 559 irreducible k-points): 4 s on 16 vCPUs (AMD EPYC).", "r²SCAN single point, 9 runs (spin-polarised): from 24 s (4 atoms, 768 k-points) to 1.7 min (8 atoms, 384 k-points) on 4 vCPUs (Intel Xeon), summing to 8.4 min.", "Together these used 42 vCPU-minutes."]}}